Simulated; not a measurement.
{"formula": "Mg5CuAg4", "space_group": "P4/mmm", "property": "Bader charges", "method": {"name": "r²SCAN, with Bader's analysis of the density", "program": "our DFT code", "known_error": "In our tests on over 100 crystals, our DFT code's and VASP's mean charges of an element differed by 0.01 e in the median, and by about 0.3 e at most, in perchlorates, where our DFT code's match a calculation with all the electrons."}, "notes": ["A Bader charge is not an oxidation state: in a salt it's usually smaller, and in an alloy it also counts how the atoms share the space.", "Our own script averages the atoms' charges, and gives any maximum of the density on a bond between two like atoms of a non-metal or metalloid to those atoms.", "Electrons between the atoms, as in an electride, count as an atom's unless the density has a maximum there."], "values": {"mean_charges_e": {"Mg": 1.55, "Cu": -1.61, "Ag": -1.54}, "mean_basin_volumes_Å3": {"Mg": 6.2, "Cu": 26.1, "Ag": 29.4}}, "structure": {"cell": {"a": 3.266, "c": 16.361}, "sites": [["Mg", "1a", 0, 0, 0], ["Mg", "2g", 0, 0, 0.2047], ["Mg", "2g", 0, 0, 0.409], ["Cu", "1d", 0.5, 0.5, 0.5], ["Ag", "2h", 0.5, 0.5, 0.1026], ["Ag", "2h", 0.5, 0.5, 0.3074]], "relaxed_in": "r²SCAN", "starting_structure": "a calculated one from the Alexandria database"}, "ground_state": {"method": "r²SCAN", "program": "our DFT code", "energy_above_hull_meV_per_atom": 14, "magnetic_order": "none"}, "run_times": {"this_property": ["Our DFT code, r²SCAN single point with Bader charges (10 atoms, 484 k-points): 22 s on 4 vCPUs (AMD EPYC)."]}}